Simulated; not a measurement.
{"formula": "Zn2V2O7", "space_group": "C2/c", "property": "point defect", "of": {"defect": "Mo on V's site"}, "method": {"name": "r²SCAN supercell at one k-point, searched from several starting structures in PBEsol, relaxed in VASP, given its energies by single points in our DFT code, corrected for its size, and set against HSE06's band edges", "program": "VASP 6.6.1 for the supercells' structures, with our DFT code for their energies, our DFT code for the band edges and the permittivity, and pydefect 0.10.1 for the correction", "known_error": "Twenty donors' levels were 0.15 eV from measured ones on average, but the seven deeper than 0.1 eV were 0.4 off and the worst 1.4; formation energies were 0.5 eV off for Schottky and Frenkel pairs, nearly all in halides, and a like calculation of neutral oxygen vacancies was 0.8 eV off. All those tests but the oxygen vacancies' had VASP's energies for the supercells, and not our DFT code's. The cells weren't relaxed again in our DFT code, which would usually change the energies only slightly. A capture's relaxation and emission peak are more sensitive to that."}, "notes": ["Charges from +1 to −1 were calculated, in a supercell of 88 atoms whose images lie 10.1 Å apart. There, at one mean-value k-point, away from Γ, VASP relaxed seven defect structures with PBEsol, and then, with r²SCAN, the best at each charge that the defect held. A relaxation stops, often at its first step in the second functional, once it is predicted to gain under 4 meV more in the first or 8 meV in the second, and that gain is counted. One that runs out of steps may have up to 50 meV left. The size correction (after Kumagai and Oba) uses a static permittivity of 8.7 to 10.6 by axis.", "Only the nearest neighbours are listed, so longer bonds may be left out. In such a compound of V, HSE06's gap may be too wide as well as too narrow, and the levels' depths err with it. The edges' error also passes into the formation energies of charged states, and of those with a shallow or localised carrier.", "The remaining notes are on the crystal's structure and ground state.", "In our tests on thirteen oxides of pentavalent V, the gap in r²SCAN was from 13% narrower than the measured one to 30% wider, and more often wider."], "caution": "Some of these results are doubtful; see the notes after them.", "values": {"host_band_gap_eV": 4.04, "stable_charges": [1, 0], "further_charges_may_be_stable": true, "transition_levels": [{"charges": "+1/0", "above_valence_band_eV": 3.16, "below_conduction_band_eV": 0.87, "kind": "electron localised at the defect"}], "formation_energy_with_fermi_level_at_valence_band_top_eV": {"+1": -2.45, "0": 0.71}, "formation_energy_with_fermi_level_in_mid_gap_eV": -0.44, "growth_for_these_energies": {"favours_the_defect": "most", "chemical_potentials_from_elements_at_0_K_eV": {"Mo": -2.15, "V": -3.67}, "in_equilibrium_with": ["solid Zn₃V₂O₈ from the Materials Project", "solid ZnMoO₄ from the Materials Project", "solid Zn₂Mo₃O₈ from OQMD"]}, "unpaired_electrons": {"+1": 0, "0": 1}, "capture_of_a_carrier": {"charge_before": 0, "captures": "hole", "zero_phonon_line_eV": 3.16, "relaxation_energy_eV": 0.63, "mean_phonon_energy_meV": 84, "huang_rhys_factor": 7.6, "classical_barrier_to_nonradiative_capture_eV": 2.53, "emission_peak_if_radiative_eV": 2.53, "emission_width_at_300_K_eV": 0.56}}, "structure": {"cell": {"a": 7.47, "b": 8.262, "c": 10.1, "beta": 111.62}, "sites": [["Zn", "8f", 0.1773, 0.0744, 0.4791], ["V", "8f", 0.2436, 0.255, 0.7936], ["O", "4e", 0, 0.6879, 0.25], ["O", "8f", 0.1108, 0.096, 0.105], ["O", "8f", 0.2156, 0.2703, 0.3618], ["O", "8f", 0.2169, 0.4163, 0.1143]], "relaxed_in": "r²SCAN", "starting_structure": "a calculated one from the Materials Project"}, "ground_state": {"method": "r²SCAN", "program": "our DFT code", "energy_above_hull_meV_per_atom": 0, "magnetic_order": "none"}, "notes_on_the_results": {"notes": ["Aligned by the mean electrostatic potential, HSE06's valence-band top lies 0.78 eV below r²SCAN's, and its conduction-band bottom 0.50 eV above r²SCAN's, whose gap is 2.76 eV with the supercell's settings. Unless it is said below, a deep level stays put while those edges move, so its depth changes by that edge's shift.", "The formation energies and levels are from single points in our DFT code with r²SCAN, at the same k-point, on the structures that VASP relaxed: the perfect cell's and the defect's at charges of +1 and 0, and also as the trapped electron distorts it. The elements' energies are our DFT code's too, as the chemical potentials are. The structures, the spins, the orbitals that decide which states count and the relaxation that follows a capture are VASP's. So are r²SCAN's own gap and band edges above, and the energy by which the perfect crystal traps a carrier, which therefore compares only roughly with the energies here.", "At the level (+1/0) the electron is localised on a single V (one with 4 O neighbours). Its energy is taken from the orbital that it fills, in the distorted cell with that orbital empty, since r²SCAN would spread it out, and moves with the conduction-band bottom from r²SCAN to HSE06. It isn't known whether the defect can turn negative, since no starting structure put a second electron into the first one's distortion.", "At a charge of +1, it has 4 O at 1.73 to 1.81 Å, where V had 4 O at 1.66 to 1.77 Å. At a charge of 0 the defect has the localised electron. 63% of its orbital is on one V, with 12% on one Mo nearby. The V's 4 bonds to O, of 1.66 to 1.83 Å, lengthen by between 0.02 and 0.07 Å.", "At a charge of 0 the defect can capture a hole from the valence-band top, which frees 3.16 eV. The atoms then move, by 2.0 amu^½ Å in mass-weighted distance, and give 0.63 eV to phonons, so the emission peaks at 2.53 eV. Of that relaxation, 0.24 eV is the correction for the cell's size, mostly for the ions' polarisation beyond it. The motion and its forces are only those within the cell. By the forces that set off that motion, the phonons' mean energy is 84 meV, and so the Huang–Rhys factor is 7.6. That makes the band 0.54 eV wide at half its height in the cold, and 0.56 eV at 300 K. The two states' parabolas cross 2.5 eV up, which is the classical barrier to capture without light. Any error in HSE06's gap passes into these energies. Stiff modes rule the phonons' mean energy, so the Huang–Rhys factor is a lower bound. In our tests in GaN, this method's emission peaks were 0.15 to 0.9 eV too low.", "Where Mo has a partly filled d or f shell, its levels are less sure, since r²SCAN misplaces such a shell. At a charge of −1 the extra electrons spread widely from each of the search's usual starting structures that settled in PBEsol, whose conduction band lies too low. So three distorted starting structures were relaxed again at a k-point where that band lies 0.11 eV higher. None gave a settled structure with those electrons localised in the gap. A DX centre isn't ruled out.", "By this method an electron also traps itself in the perfect crystal, by 0.33 eV, so no more than the rest of its depth binds it to the defect.", "O₂ is taken as no richer than at 1000 K and 1 bar, and all else is at 0 K. With the Fermi level less than 2.45 eV above the valence-band top its energy is below zero, so it would form until it had pushed the Fermi level back."]}, "run_times": {"this_property": ["Our DFT code, r²SCAN single point, 5 runs: from 11 s (22 atoms, 30 k-points) to 1.9 min (88 atoms, 1 k-point, spin-polarised) on 4 vCPUs, summing to 4.0 min.", "Our DFT code, HSE06 single point with band energies (22 atoms, 30 k-points, bands at 2 k-points): 1.9 min on 16 vCPUs (AMD EPYC).", "Our DFT code, r²SCAN single point with band energies, 2 runs (22 atoms, 75 k-points): 13 s (bands at 4 k-points) and 36 s (bands at 14 k-points) on 4 vCPUs.", "Our DFT code, r²SCAN DFPT Γ-point phonons, permittivity and Born charges with their ground state (22 atoms, 48 k-points, further k-points of its own for the field's response): 45 s on 16 vCPUs (AMD EPYC).", "pydefect, finite-size charge corrections, 15 runs: 2 to 4 s each on 4 vCPUs, summing to 43 s.", "Its runs, timed or not, include those on the perfect crystal, and any on an element, but not those behind its hull of competing phases."]}}